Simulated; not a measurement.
{"formula": "BaB4O6F2", "space_group": "Cc", "property": "spin–orbit splittings at the band edges", "method": {"name": "r²SCAN with spin–orbit coupling", "program": "dft", "known_error": "In our tests on 11 semiconductors with no atom heavier than tellurium, r²SCAN's split-off energies were typically 5% under the measured ones (in Carrier and Wei, arXiv:cond-mat/0403409), while its gaps are usually too narrow, and its spin splittings have had only one test against measurement (Sakano et al., arXiv:1205.3005)."}, "notes": ["The bands, and so the gap, were made self-consistent with spin–orbit coupling, with no atom moved.", "Coordinates of k are in the reciprocal axes of the conventional cell.", "The remaining notes are on the crystal's structure and ground state.", "The gap in r²SCAN is typically 20 to 30% too narrow, by our tests."], "caution": "The crystal's structure or ground state is in some doubt; see the notes after the results.", "values": {"r²SCAN_gap_without_the_coupling_eV": 5.89, "r²SCAN_gap_with_the_coupling_eV": 5.89, "valence_top_at": "zone-boundary point k = (0.5, 0.5, −0.5)", "conduction_bottom_at": "Γ", "valence_spin_splitting_meV": 0, "valence_spin_splitting_coefficient_α_eV_Å": "under 0.05", "conduction_spin_splitting_meV": 0, "conduction_spin_splitting_coefficient_α_eV_Å": "under 0.05"}, "structure": {"cell": {"a": 6.618, "b": 11.515, "c": 10.223, "beta": 98.55}, "sites": [["Ba", "4a", 0, 0.1942, 0], ["B", "4a", 0.0179, 0.4772, 0.5746], ["B", "4a", 0.0717, 0.265, 0.6437], ["B", "4a", 0.1705, 0.0656, 0.5904], ["B", "4a", 0.3251, 0.3953, 0.1388], ["O", "4a", -0.0206, -0.0259, 0.0989], ["O", "4a", 0.116, 0.3734, 0.5812], ["O", "4a", 0.1188, 0.4204, 0.0747], ["O", "4a", 0.2222, 0.179, 0.6064], ["O", "4a", 0.305, 0.0206, 0.0624], ["O", "4a", 0.3669, 0.2756, 0.1137], ["F", "4a", 0.1239, 0.2812, 0.7858], ["F", "4a", 0.3302, 0.4136, 0.2806]], "relaxed_in": "r²SCAN", "starting_structure": "a calculated one from the Open Quantum Materials Database"}, "ground_state": {"method": "r²SCAN", "program": "dft", "energy_above_hull_meV_per_atom": 27, "magnetic_order": "none"}, "notes_on_the_results": {"notes": ["Without the coupling, neither edge is a threefold level that lies clear of the other bands, so no split-off energy is given.", "Spins at the valence edge: the band's two branches lie within 1 meV of each other. Near the zone-boundary point k = (0.5, 0.5, −0.5) they have no splitting that is linear in k, or one with a coefficient under 0.05 eV Å. The fit gives about 0.007, which is too small to be resolved here.", "Spins at the conduction edge: the band's two branches lie within 1 meV of each other. Near Γ they have no splitting that is linear in k, or one with a coefficient under 0.05 eV Å. The fit gives about 0.006, which is too small to be resolved here.", "The remaining notes are on the crystal's structure and ground state.", "The crystal's relaxation moved far from the starting structure.", "The crystal lies 27 meV per atom above another structure of this formula, one from OQMD in space group P2_1/c."]}, "run_times": {"this_property": ["r²SCAN+SOC single point with band energies (26 atoms, 24 k-points, with a search for the band edges over many further k-points): 1.9 min on 16 vCPUs (AMD EPYC)."]}}